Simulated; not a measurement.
{"formula": "AcS2", "space_group": "P2_1/c", "property": "band gap", "method": {"name": "HSE06, without phonons or spin–orbit coupling, but for the values that name the coupling", "program": "dft", "known_error": "In our tests on 150 semiconductors to which it gave 1 to 4 eV, HSE06 missed the measured gap by 0.3 eV on average, and was up to about 1 eV too narrow in ionic ones."}, "notes": ["The change that spin–orbit coupling makes to the gap is from HSE06 made self-consistent with it.", "Coordinates of k are in the reciprocal axes of the conventional cell."], "values": {"band_gap_eV": 1.72, "gap_type": "indirect", "valence_top_at": "zone-boundary point k = (0.5, 0.5, −0.5)", "conduction_bottom_at": "Γ", "least_direct_gap_eV": 2.24, "least_direct_gap_at": "Γ", "band_gap_with_spin_orbit_eV": 1.72, "least_direct_gap_with_spin_orbit_eV": 2.22}, "structure": {"cell": {"a": 8.439, "b": 4.268, "c": 8.426, "beta": 90.43}, "sites": [["Ac", "4e", 0.2236, 0.2098, 0.1321], ["S", "4e", 0.1352, 0.7368, 0.3752], ["S", "4e", 0.4986, 0.6483, 0.1019]], "relaxed_in": "r²SCAN+rVV10", "starting_structure": "a calculated one from the Alexandria database"}, "ground_state": {"method": "r²SCAN+rVV10", "program": "dft", "energy_above_hull_meV_per_atom": 0, "band_gap_eV": 1.24, "band_gap_with_spin_orbit_eV": 1.24, "magnetic_order": "none"}, "run_times": {"this_property": ["HSE06 single point with band energies (12 atoms, 72 k-points, bands at 1 k-point): 45 s on 32 vCPUs (Intel Xeon).", "HSE06 single point with band energies (12 atoms, 12 k-points, bands at 1 k-point): 11 s on 16 vCPUs (Intel Xeon).", "HSE06+SOC single point with band energies (12 atoms, 12 k-points, bands at 1 k-point): 8.0 min on 32 vCPUs (Intel Xeon).", "Together these used 4.7 vCPU-hours."]}}